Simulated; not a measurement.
{"formula": "Sc3N2S", "space_group": "P-3m1", "property": "relaxed structure and formation energy", "method": {"name": "r²SCAN", "program": "dft", "known_error": "On compounds other than oxides and halides in our tests, it missed measured formation enthalpies by 0.06 eV per atom and volumes by 1.6% on average. Its competing phases and elements may have used any of our builds. Put on one zero, their energies agreed within 0.13 meV per atom in nine of ten, but about one magnetic run in fifty ended in another state."}, "notes": ["A learned potential took the relaxation's first steps, and DFT finished it. No distortion of lower symmetry was looked for, except any that an order of spins or orbitals brings, so the crystal may be unstable against one.", "The hull is built from a list of measured and predicted phases of these elements, in the same method. Most of those were relaxed by a learned potential and then loosely by DFT, which in a few left the potential's cell as it was.", "In our tests the cohesive energies of 22 transition metals missed by 0.4 eV per atom on average, and a compound carries its elements' errors in proportion.", "The states at the Fermi level are averaged over about 0.1 eV.", "A label such as Sc1 counts that element's sites, in the structure's order.", "The formation energy is relative to hcp Sc (ferromagnetic in r²SCAN, unlike the real metal; the moments lower that metal by about 40 meV per Sc atom), N₂ molecules and orthorhombic S₈."], "structure": {"cell": {"a": 3.306, "c": 8.426}, "sites": [["Sc", "1a", 0, 0, 0], ["Sc", "2d", "1/3", "2/3", 0.2905], ["N", "2d", "1/3", "2/3", 0.8427], ["S", "1b", 0, 0, 0.5]], "relaxed_in": "r²SCAN", "before_relaxation": {"source": "a calculated one from the Open Quantum Materials Database", "space_group": "P-3m1", "cell": {"a": 3.305, "c": 8.438}, "sites": [["Sc", "1a", 0, 0, 0], ["Sc", "2d", "1/3", "2/3", 0.2904], ["N", "2d", "1/3", "2/3", 0.8428], ["S", "1b", 0, 0, 0.5]]}}, "values": {"formation_energy_eV_per_atom": -2.132, "energy_above_hull_meV_per_atom": 29, "cohesive_energy_eV_per_atom": 6.23, "band_gap_eV": 0.0, "states_at_fermi_level_per_eV_per_atom": 0.2, "unenhanced_sommerfeld_coefficient_mJ_per_K2_per_mol_of_atoms": 0.47, "density_g_per_cm3": 4.06, "volume_Å3_per_atom": 13.29, "magnetic_order": "none", "dimensions_of_bonding": 3, "is_polar": false, "nearest_neighbours_Å": {"Sc–N": 2.21, "Sc–S": 2.6}, "neighbours": {"Sc1": "6 N at 2.32 Å and 12 Sc (6 at 3.10 and 6 at 3.31 Å) [ScN₆ octahedron]", "Sc2": "3 N at 2.21 Å, 3 S at 2.60 Å and 9 Sc (3 at 3.10 and 6 at 3.31 Å) [ScN₃S₃ octahedron, angles 79 to 97°]", "N": "6 Sc (3 at 2.21 and 3 at 2.32 Å)", "S": "6 Sc at 2.60 Å"}, "lowest_mixture_of_other_formulas": [{"formula": "ScN", "space_group": "Fm-3m", "share_of_atoms": 0.667, "formation_energy_eV_per_atom": -2.18, "structure_is_from": "the Materials Project"}, {"formula": "ScS", "space_group": "P6_3/mmc", "share_of_atoms": 0.333, "formation_energy_eV_per_atom": -2.123, "structure_is_by_analogy": true}], "energy_above_that_mixture_meV_per_atom": 29}, "notes_on_the_results": {"notes": ["Through its 6 N, Sc1 shares edges with 12 Sc, and corners with 6 Sc (Sc–N–Sc 176°). Through its 3 N and 3 S, Sc2 shares edges with 12 Sc, and corners with 6 Sc (Sc–N/S–Sc 176 to 180°).", "Another structure of this formula, one from OQMD in space group P6_3/mmc, lies 8 meV per atom below the crystal. That structure has a formation energy of −2.140 eV per atom and 13.3 Å³ per atom, and is listed with 12 atoms in its primitive cell. On its own mesh of k-points, that structure's gap is zero in r²SCAN.", "No lower state came from starting with parallel spins."]}, "run_times": {"relaxation_and_ground_state": ["The learned potential PET-MAD, first guess at the structure, which DFT may not use (6 atoms): 14 s on 4 vCPUs (AMD EPYC).", "r²SCAN single point, 5 runs (6 atoms): from 5 s (540 k-points, light settings) to 9 s (540 k-points, spin-polarised, light settings) on 4 vCPUs (AMD EPYC), summing to 35 s.", "r²SCAN relaxation (6 atoms, 605 k-points, 5 steps): 11 s on 4 vCPUs (AMD EPYC).", "r²SCAN single point with band energies (6 atoms, 576 k-points, bands at 323 k-points): 11 s on 4 vCPUs (AMD EPYC).", "Together these used 4.7 vCPU-minutes."]}}